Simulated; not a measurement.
{"formula": "Mg2MnO3", "space_group": "Immm", "property": "altermagnetism and spin splitting", "method": {"name": "r²SCAN+U (U = 1.7 eV on Mn)", "program": "dft", "known_error": "Its classing of a given order agreed with a second analysis for all 137 antiferromagnets in our tests, so it is as sure as the calculated order and structure."}, "notes": ["The remaining notes are on the crystal's structure and ground state.", "In our tests on oxides of divalent Mn or Ni, the gap in r²SCAN with a U was mostly too narrow, by up to 1.8 eV.", "r²SCAN+U can choose the wrong magnetic order, or give one to a crystal that really has none."], "caution": "The crystal's structure or ground state is in some doubt; see the notes after the results.", "structure": {"cell": {"a": 3.022, "b": 4.298, "c": 9.141}, "sites": [["Mg", "4i", 0, 0, 0.3328], ["Mn", "2a", 0, 0, 0], ["O", "2d", 0.5, 0, 0.5], ["O", "4j", 0.5, 0, 0.1759]], "relaxed_in": "r²SCAN+U (U = 1.7 eV on Mn)", "starting_structure": "a calculated one from the Open Quantum Materials Database"}, "values": {"is_altermagnet": false, "largest_spin_moment_within_a_sphere_μB": 4.18}, "ground_state": {"method": "r²SCAN+U", "program": "dft", "energy_above_hull_meV_per_atom": 22, "magnetic_order": "antiferromagnetic"}, "notes_on_the_results": {"notes": ["In the calculated order, spins are opposed in all of the Mn–Mn pairs at 3.02 Å and in all at 4.30 Å. The real crystal's pattern can be another.", "It isn't an altermagnet, since a translation takes one spin's atoms to the other's, which makes the two spins' bands the same at every k-point. None of the orders that were searched is one.", "The remaining notes are on the crystal's structure and ground state.", "Another structure of this formula, one from OQMD in space group P-3m1, lies 6 meV per atom below the crystal."]}}